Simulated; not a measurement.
{"formula": "Zr2Ni3IrSi4", "space_group": "P-4m2", "property": "magnetic moments under pressure", "method": {"name": "r²SCAN, from cells of slightly less and more volume with the shape and atoms relaxed, at 0 K", "program": "dft", "known_error": "In our tests of r²SCAN on three strongly magnetic metals, the net moment's fall with pressure was within 12% of the measured one in two of them, but three times too small in YFe₂, and in 29 crystals whose d ln m/d ln V was 1 or more, another meta-GGA found no magnetic order in half, and typically differed by a factor of two in the rest."}, "notes": ["The values leave out spin–orbit coupling."], "caution": "The crystal's structure or ground state is in some doubt; see the notes after the results.", "structure": {"cell": {"a": 3.854, "c": 9.403}, "sites": [["Zr", "2g", 0, 0.5, 0.2604], ["Ni", "1a", 0, 0, 0], ["Ni", "2g", 0, 0.5, 0.6222], ["Ir", "1b", 0.5, 0.5, 0], ["Si", "1c", 0.5, 0.5, 0.5], ["Si", "1d", 0, 0, 0.5], ["Si", "2g", 0, 0.5, 0.8567]], "relaxed_in": "r²SCAN", "starting_structure": "a calculated one from the Alexandria database"}, "values": {"log_moment_slope_with_log_volume": null, "hydrostatic_bulk_modulus_GPa": 193}, "ground_state": {"method": "r²SCAN", "program": "dft", "energy_above_hull_meV_per_atom": 2, "magnetic_order": "antiferromagnetic"}, "notes_on_the_results": {"notes": ["With 2% less and more volume (steps of 0.02 in ln V), and the shape and atoms relaxed, in the same magnetic order, the pressure changes by +4.02 and −3.68 GPa, which is a bulk modulus of 193 GPa. Each 1% of volume changes a by 0.41% and c by 0.17%.", "The moments are too weak for a slope, at 0.043 μB per atom. From the squeezed cell to the stretched one, the integral of the spin density's size is 0.033, 0.043 and 0.052 μB per atom.", "The remaining notes are on the crystal's structure and ground state.", "Only some starts reach its moments, and DFT often gives such a metal moments that the real one lacks, so this one's may not be real."]}, "run_times": {"this_property": ["r²SCAN relaxation in a fixed cell, 7 runs (20 atoms, 384 k-points, spin-polarised): from 60 s (3 steps) to 2.0 min (4 steps) on 16 vCPUs (AMD EPYC), summing to 10 min."]}}